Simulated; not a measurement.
{"formula": "GeAsS", "space_group": "Pnna", "property": "point defect", "of": {"defect": "Se on S's site"}, "method": {"name": "r²SCAN+rVV10 supercell at one k-point, searched from several starting structures in PBEsol, corrected for its size, and set against HSE06's band edges", "program": "VASP 6.6.1, with our DFT code for the band edges and the permittivity, and pydefect 0.10.1 for the correction", "known_error": "This sort of defect wasn't checked systematically, but donors' levels deeper than 0.1 eV were 0.4 eV from measured ones on average, and anion vacancies' 0.6 eV; formation energies were 0.5 eV off for Schottky and Frenkel pairs, nearly all in halides, and a like calculation of neutral oxygen vacancies was 0.8 eV off."}, "notes": ["Charges from +2 to −2 were calculated, in a supercell of 48 atoms whose images lie 10.0 Å apart. There, at one mean-value k-point, away from Γ, VASP relaxed 14 defect structures with PBEsol, and then, with r²SCAN+rVV10, the best at each charge that the defect held. A relaxation stops, often at its first step in the second functional, once it is predicted to gain under 4 meV more in the first or 8 meV in the second, and that gain is counted. One that runs out of steps may have up to 50 meV left. The size correction (after Kumagai and Oba) uses a static permittivity of 6.8 to 12.2 by axis.", "An electron that might trap itself beside it wasn't sought. Only the nearest neighbours are listed, so longer bonds may be left out. HSE06 often makes so wide a gap too narrow, by a few tenths of an eV or, in the widest, by over 2 eV, so levels may lie further from one edge or both than is given, and one just inside the true gap may be missed. The edges' error also passes into the formation energies of charged states, and of those with a shallow or localised carrier.", "The remaining notes are on the crystal's structure and ground state.", "The gap in r²SCAN+rVV10 is typically 20 to 30% too narrow, by our tests."], "caution": "Some of these results are doubtful; see the notes after them.", "structure": {"cell": {"a": 4.981, "b": 10.004, "c": 11.635}, "sites": [["Ge", "4c", 0.25, 0, 0.2373], ["Ge", "4d", 0.6909, 0.25, 0.25], ["As", "8e", 0.0814, 0.5897, 0.8751], ["S", "8e", 0.0743, 0.651, 0.3811]], "relaxed_in": "r²SCAN+rVV10", "starting_structure": "a guess, made by putting other elements into another crystal's structure, and relaxing or resizing it with learned potentials"}, "values": {"host_band_gap_eV": 2.59, "stable_charges": [0], "further_charges_may_be_stable": true, "transition_levels": [], "formation_energy_with_fermi_level_at_valence_band_top_eV": {"0": -0.04}, "formation_energy_with_fermi_level_in_mid_gap_eV": -0.04, "growth_for_these_energies": {"favours_the_defect": "most", "chemical_potentials_from_elements_at_0_K_eV": {"Se": -0.29, "S": -0.45}, "in_equilibrium_with": ["solid GeAsSe from the Materials Project"]}}, "ground_state": {"method": "r²SCAN+rVV10", "program": "our DFT code", "energy_above_hull_meV_per_atom": 0, "magnetic_order": "none"}, "notes_on_the_results": {"notes": ["Aligned by the mean electrostatic potential, HSE06's valence-band top lies 0.24 eV below r²SCAN+rVV10's, and its conduction-band bottom 0.24 eV above r²SCAN+rVV10's, whose gap is 2.11 eV with the supercell's settings. Unless it is said below, a deep level stays put while those edges move, so its depth changes by that edge's shift.", "At a charge of 0, it has 2 Ge at 2.36 to 2.38 Å, where S had 2 Ge at 2.24 Å. At a charge of −2, it has 2 Ge at 2.37 Å, where S had 2 Ge at 2.24 Å.", "The following capture's numbers are only for information, and aren't settled, since the energy of one of its two charges isn't. At a charge of −2 the defect can capture a hole from the valence-band top, which frees 2.16 eV. The atoms then move, by 4.6 amu^½ Å in mass-weighted distance, and give 0.36 eV to phonons, so the emission peaks at 1.80 eV. Of that relaxation, 0.03 eV is the correction for the cell's size, mostly for the ions' polarisation beyond it. The motion and its forces are only those within the cell. By the forces that set off that motion, the phonons' mean energy is 19 meV, and so the Huang–Rhys factor is 19. That makes the band 0.20 eV wide at half its height in the cold, and 0.33 eV at 300 K. The two states' parabolas cross 2.3 eV up, which is the classical barrier to capture without light. Any error in HSE06's gap passes into these energies. This capture is at the level (−1/−2), 2.16 eV above the valence-band top and 0.43 eV below the conduction-band bottom. That isn't among the levels above, since the state at a charge of −1 misses being stable by 0.28 eV where it comes nearest. In that state, with one unpaired electron and 64% of the atoms' spin on two Ge and four As, it has 2 Ge at 2.37 Å, where S had 2 Ge at 2.24 Å.", "At a charge of −2, but for the move of the conduction-band bottom to HSE06's, electrons are bound hardly more deeply than in the perfect crystal, if at all, and may lie on the host. So that charge isn't counted. The charge −1 misses being stable by 0.28 eV. But its electron is taken to move with the conduction-band bottom from r²SCAN to HSE06, which adds 0.24 eV, while those at −2 aren't, in much the same structure. So it may be stable, and its energy and levels aren't settled. Whether a charge more negative than 0 is stable isn't known, since that turns on an energy that this method can't give.", "These numbers aren't settled, and are only for information. With the Fermi level at the valence-band top, the formation energy came out at 2.67 eV at a charge of −1 and 4.83 eV at −2. Counted from the valence-band top, the runs put the level (0/−2) at 2.43 eV.", "When neutral it costs about nothing, so it mixes freely with the host."]}, "run_times": {"this_property": ["Our DFT code, r²SCAN single point (24 atoms, 16 k-points): 14 s on 4 vCPUs (AMD EPYC).", "Our DFT code, r²SCAN single point (24 atoms, 72 k-points): 11 s on 16 vCPUs (AMD EPYC).", "Our DFT code, r²SCAN single point with band energies, 3 runs (24 atoms, 16 k-points): from 9 s (bands at 20 k-points) to 19 s (bands at 53 k-points) on 16 vCPUs (AMD EPYC), summing to 42 s.", "Our DFT code, r²SCAN single point with band energies, 2 runs (24 atoms): 21 s (16 k-points, bands at 10 k-points) and 26 s (32 k-points, bands at 4 k-points) on 4 vCPUs (AMD EPYC).", "Our DFT code, HSE06 single point with band energies (24 atoms, 20 k-points, bands at 5 k-points): 3.6 min on 32 vCPUs (AMD EPYC).", "Our DFT code, r²SCAN DFPT Γ-point phonons, permittivity and Born charges with their ground state (24 atoms, 36 k-points, further k-points of its own for the field's response): 3.0 min on 16 vCPUs (AMD EPYC).", "pydefect, finite-size charge corrections, 17 runs: 2 to 3 s each on 4 vCPUs, summing to 35 s.", "Its runs, timed or not, include those on the perfect crystal, and any on an element, but not those behind its hull of competing phases."]}}